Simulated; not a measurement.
{"formula": "Cu2Au3Zn4", "space_group": "C2/m", "property": "optical response and colour of a metal", "method": {"name": "r²SCAN", "program": "dft", "known_error": "In our tests on 21 metals, its reflectance near 633 nm missed the measured one by 4 percentage points in the median, but by 19 to 28 in copper, TiN and AuAl₂, and in an earlier test by 38 in VN."}, "notes": ["The spectrum is that of independent particles, without local fields or spin–orbit coupling. The free electrons' damping isn't calculated, but taken as 0.1 eV. The transitions between bands are smeared by 0.1 eV, and their lifetimes, which would smooth peaks and dips, are left out.", "A reflectance is a flat surface's at normal incidence, and the colour is that of its mirror reflection in daylight. They and ε are means over polarisations. The film is free-standing and has that mean ε, and the sunlight is AM1.5G. The sphere is far smaller than the wavelength, and a value for a range is a mean over photon energy.", "r²SCAN puts the filled d bands of Cu and Au too high, so any transitions from them begin too low, in a true metal by some tenths of an eV.", "The lowest plasmon is taken as the first energy at which ε₁ rises through zero with an ε₂ under 2, or under 5 if that zero is sharp."], "values": {"unscreened_plasma_energy_of_free_electrons_eV": 7.89, "least_unscreened_plasma_energy_over_polarisations_eV": 7.57, "polarisation_of_plasmon_and_onset": "none, as they are those of the mean ε", "lowest_plasmon_eV": null, "interband_onset_eV": null, "reflectance_percent": {"450 nm": 62, "550 nm": 67, "633 nm": 72, "650 nm": 74}, "permittivity_at_633_nm": {"ε1": -13, "ε2": 12}, "interband_ε2": {"0.5 eV": 73, "0.75 eV": 50, "1 eV": 32, "1.25 eV": 18, "1.5 eV": 11, "2 eV": 11, "3 eV": 9.0, "5 eV": 5.0}, "plasmonic_quality_−ε1/ε2_at_633_nm": 1.1, "colour_CIELAB": {"L*": 86, "a*": 0, "b*": 5, "C*": 5}, "sunlight_absorbed_by_an_opaque_piece_percent": 21, "daylight_through_a_10_nm_film_percent": 29, "width_of_hyperbolic_range_eV": 0.0, "absorption_of_a_small_sphere_in_water_um2_per_um3": {"400 to 700 nm": 20, "700 to 1350 nm": 1.9}, "mean_interband_ε2_from_800_to_2500_nm": 34}, "structure": {"cell": {"a": 8.753, "b": 3.787, "c": 8.29, "beta": 107.89}, "sites": [["Cu", "4i", 0.3363, 0, 0.7849], ["Au", "2a", 0, 0, 0], ["Au", "4i", 0.3301, 0, 0.4244], ["Zn", "4i", 0.0066, 0, 0.3323], ["Zn", "4i", 0.3324, 0, 0.1067]], "relaxed_in": "r²SCAN", "starting_structure": "a calculated one from the Alexandria database"}, "ground_state": {"method": "r²SCAN", "program": "dft", "energy_above_hull_meV_per_atom": 19, "magnetic_order": "none"}, "notes_on_the_results": {"notes": ["The free electrons' plasma energy is 7.89 eV (8.4 at 23° from a, 7.7 along b and 7.6 at 41° from c). The mean ε₁ first rises through zero at 9.69 eV, but with an ε₂ of 2.4 that is too damped to count as a plasmon. With such a loss a zero counts only if its width is under a fifth of its energy, and this one's width is more than that energy. The mean ε has no plasmon up to 21 eV.", "Up to 8 eV, the mean ε₂ of the transitions between bands has a local peak of 12 at 2.2 eV. It is already over 1 at 0.3 eV, the lowest energy that is looked at, so no onset is given.", "At 633 nm, depending on the polarisation, the reflectance runs from 70 to 76%, a contrast of 6 points.", "The absorption of a small sphere of it in water has no strong, clear peak between 0.5 and 5 eV, but rises to 97 μm² per μm³ by 5 eV. The sphere's plasmon needs ε₁ near −3.5 and a small ε₂."]}, "run_times": {"this_property": ["r²SCAN single point with independent-particle optics (9 atoms, 576 k-points, 144-point k-mesh for the optics, 114 bands, k·p interpolation between the k-points): 52 s on 16 vCPUs (AMD EPYC)."]}}